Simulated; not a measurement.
{"formula": "Zr6MnGe2", "space_group": "P-62m", "property": "magnetocrystalline anisotropy and orbital moments", "method": {"name": "r²SCAN with spin–orbit coupling, in the projected form, by second variation, summed by tetrahedra", "program": "dft", "known_error": "On 20 ferromagnetic metals in our tests, given their measured structures and orders, it had the measured easy direction for 16 and the anisotropy constant within a factor of two for 10, but another order can reverse its sign. r²SCAN has no unique form for spins that can tilt. On 60 random magnets with small cells, in the DFT code but with smearing, older PAW data and coarser k-meshes, the spin–orbit part in its multicollinear form, which we trust less, differed from the projected form's by a median of 21%, and had the other sign for 6. In the projected form, second variation came within 10% of self-consistent runs for 56 of the 58 of those that had both."}, "notes": ["The anisotropy is for 0 K, and includes the dipolar energy. We haven't tested the orbital moments against measurements.", "An element's sites are numbered as they come in the structure.", "The remaining notes are on the crystal's structure and ground state.", "r²SCAN can give a metal moments that are too large, or that the real one lacks, and can choose the wrong order."], "structure": {"cell": {"a": 7.475, "c": 3.752}, "sites": [["Zr", "3f", 0.4103, 0, 0], ["Zr", "3g", 0.7502, 0, 0.5], ["Mn", "1a", 0, 0, 0], ["Ge", "2d", "1/3", "2/3", 0.5]], "relaxed_in": "r²SCAN", "starting_structure": "a calculated one from the Open Quantum Materials Database"}, "values": {"anisotropy_constant_MJ_per_m3": -0.076, "anisotropy_energy_meV_per_magnetic_atom": -0.086, "easy_plane_at_right_angles_to": "c", "direction_is_clear_of_the_k_point_error": true, "spin_magnetisation_T": 0.15, "orbital_moments_μB": {"spins along c": {"Zr1": 0.0, "Zr2": -0.005, "Mn": -0.006}, "spins along a": {"Zr1": -0.004, "Zr2": -0.003, "Mn": -0.007}}}, "ground_state": {"method": "r²SCAN", "program": "dft", "energy_above_hull_meV_per_atom": 65, "magnetic_order": "ferromagnetic"}, "notes_on_the_results": {"notes": ["Spin–orbit coupling is added to the collinear state by second variation. In r²SCAN the spin moments within atomic spheres are Zr2 −0.07, Mn 2.78 μB.", "The spins lie in the plane at right angles to c. Along c they cost 0.086 meV per magnetic atom more, so K = −0.076 MJ/m³, to within about 0.012 from the k-points and how they are summed.", "In meV per magnetic atom, the energy along a less that along c is made of −0.099 from spin–orbit coupling in second variation with smearing, +0.005 from removing the smearing and +0.008 from the dipolar fields between the atoms (without a sample's shape). Half the change in each element's spin–orbit energy is Zr −0.059, Mn −0.018, Ge −0.024. That splits what two elements cause together equally between them, and would add up to the first part if second order were exact.", "Orbital moments are means over a site's atoms, projected on orthogonalised (Löwdin) atomic orbitals, in second variation, and positive where parallel to the atom's spin.", "The anisotropy field 2|K|/M would be 1.25 T, but no field, magnetic hardness or energy product is given as a value where μ₀M is under 0.2 T.", "The dipolar part is summed over the spin density of the run without spin–orbit coupling. It leaves out each atom's field on itself, taking an atom to be all the points that lie nearest to it. With touching spheres as the atoms, it would be +0.004 meV per magnetic atom, in place of +0.008.", "In its projected form, r²SCAN sees the spin density only along the direction that is being tested, so a tilt of the spins away from that direction has no exchange field.", "The finest k-mesh has 2,000 points. The directions' energies are summed on it by tetrahedra, which have no smearing but converge more slowly with the k-mesh. The density, the spin and orbital moments and the elements' shares have a Gaussian smearing of 0.1 eV. The PAW data and the cutoff, of 528 eV, are the defaults of the DFT code."]}, "run_times": {"this_property": ["r²SCAN single point (9 atoms, 250 k-points, spin-polarised): 34 s on 4 vCPUs (Intel Xeon).", "NumPy and SciPy, dipolar sum over the spin density: 6 s on 4 vCPUs (Intel Xeon).", "r²SCAN single point with force-theorem magnetic anisotropy, continued from the converged state (9 atoms, 250 k-points, 2,000-point k-mesh for the non-self-consistent bands, spin-polarised): 4.5 min on 4 vCPUs (Intel Xeon).", "Together these used 21 vCPU-minutes."]}}